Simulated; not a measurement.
{"formula": "Y2TiMoO8", "space_group": "I-4", "property": "second-order optical susceptibility", "method": {"name": "r²SCAN perturbation theory to third order, for the electrons at low frequency with the ions held", "program": "The DFT code, with our own scripts for the figures over directions", "known_error": "In our tests on 17 crystals with gaps over 1.5 eV in r²SCAN, a main entry was typically 15% from the one measured with infrared light and at worst 3 times it, in NaNO₂, and small entries were far rougher."}, "notes": ["The response has local fields but no excitons, and keeps r²SCAN's own gap, which is about 2.8 eV on its k-mesh, though a mesh can miss the band edges.", "d is half of χ⁽²⁾, in Voigt's notation with x, y and z along a, b and c. Symmetry, and Kleinman's at low frequency, gives the entries that aren't listed, and all change sign in the inverted crystal.", "A powder's d is Kurtz and Perry's root mean square over orientations, which ignores phase matching. The largest d is a size, without its sign.", "The remaining notes are on the crystal's structure and ground state.", "The gap in r²SCAN is typically 20 to 30% too narrow, by our tests."], "caution": "The crystal's structure or ground state is in some doubt; see the notes after the results.", "structure": {"cell": {"a": 5.138, "c": 11.02}, "sites": [["Y", "2a", 0, 0, 0], ["Y", "2c", 0, 0.5, 0.25], ["Ti", "2b", 0, 0, 0.5], ["Mo", "2d", 0, 0.5, 0.75], ["O", "8g", 0.1613, 0.2517, 0.834], ["O", "8g", 0.1695, 0.7467, 0.4114]], "relaxed_in": "r²SCAN", "starting_structure": "a guess, made by putting other elements into another crystal's structure, and relaxing or resizing it with learned potentials"}, "values": {"powder_d_pm_per_V": 5.34, "largest_d_with_pump_and_harmonic_polarised_alike_pm_per_V": 7.3, "light_polarised_for_that_d": "at θ = 55° from z and φ = 34° from x", "d_pm_per_V": {"d14": 5.82, "d31": 2.46}, "refractive_indices_for_light_polarised": {"across c": 2.171, "along c": 2.1}, "miller_ratio_pm_per_V": 0.113}, "ground_state": {"method": "r²SCAN", "program": "dft", "energy_above_hull_meV_per_atom": 0, "magnetic_order": "none"}, "notes_on_the_results": {"notes": ["Miller's ratio is the powder's d over the cube of the mean linear susceptibility. The run bounds its own numerical error at 0.01 pm/V in an entry of d.", "The remaining notes are on the crystal's structure and ground state.", "In a separate calculation of its elastic constants at 0 K, a strain lowered the structure's energy, so it came out mechanically unstable. These values are for it undistorted."]}, "run_times": {"this_property": ["r²SCAN DFPT Raman tensors and χ⁽²⁾ with their ground state (12 atoms, 5×5×5 k-mesh, further k-points of its own for the field's response): 27 s on 16 vCPUs (AMD EPYC)."]}}